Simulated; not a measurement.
{"formula": "Ca5Au6Si4", "space_group": "Cm", "property": "Bader charges", "method": {"name": "r²SCAN, with Bader's analysis of the density", "program": "our DFT code", "known_error": "In our tests on over 100 crystals, our DFT code's and VASP's mean charges of an element differed by 0.01 e in the median, and by about 0.3 e at most, in perchlorates, where our DFT code's match a calculation with all the electrons."}, "notes": ["Sites are numbered by element in the order of the structure's list, and are given only where an element's atoms differ by 0.05 e or more.", "A Bader charge is not an oxidation state: in a salt it's usually smaller, and in an alloy it also counts how the atoms share the space.", "Our own script averages the atoms' charges, and gives any maximum of the density on a bond between two like atoms of a non-metal or metalloid to those atoms.", "Electrons between the atoms, as in an electride, count as an atom's unless the density has a maximum there.", "The values leave out spin–orbit coupling."], "values": {"mean_charges_e": {"Ca": 1.42, "Au": -1.11, "Si": -0.11}, "charges_of_unlike_sites_e": {"Ca1": 1.39, "Ca2": 1.44, "Ca3": 1.39, "Ca4": 1.43, "Ca5": 1.43, "Ca6": 1.42, "Ca7": 1.39, "Ca8": 1.45, "Ca9": 1.43, "Ca10": 1.42, "Au1": -0.95, "Au2": -1.17, "Au3": -0.98, "Au4": -1.16, "Au5": -1.12, "Au6": -1.01, "Au7": -1.15, "Au8": -1.21, "Au9": -1.18, "Au10": -0.99, "Au11": -1.19, "Au12": -1.19, "Si1": -0.22, "Si2": -0.21, "Si3": 0.23, "Si4": -0.23, "Si5": -0.16, "Si6": -0.07, "Si7": -0.23, "Si8": 0.01}, "mean_basin_volumes_Å3": {"Ca": 13.2, "Au": 27.3, "Si": 19.5}}, "structure": {"cell": {"a": 10.519, "b": 4.455, "c": 26.51, "beta": 97.35}, "sites": [["Ca", "2a", 0, 0, 0], ["Ca", "2a", 0.0479, 0, 0.5141], ["Ca", "2a", 0.1965, 0, 0.3942], ["Ca", "2a", 0.2524, 0, 0.9168], ["Ca", "2a", 0.4052, 0, 0.7975], ["Ca", "2a", 0.4463, 0, 0.312], ["Ca", "2a", 0.6003, 0, 0.1979], ["Ca", "2a", 0.657, 0, 0.7188], ["Ca", "2a", 0.8012, 0, 0.5933], ["Ca", "2a", 0.8459, 0, 0.1144], ["Au", "2a", 0.0987, 0, 0.8047], ["Au", "2a", 0.1361, 0, 0.1185], ["Au", "2a", 0.143, 0, 0.6356], ["Au", "2a", 0.3129, 0, 0.032], ["Au", "2a", 0.3291, 0, 0.5068], ["Au", "2a", 0.4981, 0, 0.5988], ["Au", "2a", 0.5137, 0, 0.4256], ["Au", "2a", 0.5443, 0, 0.9204], ["Au", "2a", 0.7365, 0, 0.3151], ["Au", "2a", 0.7411, 0, 0.838], ["Au", "2a", 0.9141, 0, 0.2281], ["Au", "2a", 0.9387, 0, 0.7088], ["Si", "2a", 0.1526, 0, 0.274], ["Si", "2a", 0.2966, 0, 0.2036], ["Si", "2a", 0.3678, 0, 0.6769], ["Si", "2a", 0.5521, 0, 0.0772], ["Si", "2a", 0.6965, 0, 0.0061], ["Si", "2a", 0.7516, 0, 0.47], ["Si", "2a", 0.8962, 0, 0.4004], ["Si", "2a", 0.9616, 0, 0.8831]], "relaxed_in": "r²SCAN", "starting_structure": "a calculated one from the Materials Project"}, "ground_state": {"method": "r²SCAN", "program": "our DFT code", "energy_above_hull_meV_per_atom": 5, "magnetic_order": "none"}, "run_times": {"this_property": ["Our DFT code, r²SCAN single point with Bader charges (30 atoms, 150 k-points): 90 s on 16 vCPUs (Intel Xeon)."]}}